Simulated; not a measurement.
{"subject": "Diffusion of Te along the coincidence interface of Rh(111) with O-terminated α-quartz SiO2(0001)", "series": ["Solutes and the host's own atoms diffusing along the coincidence interface of Rh(111) with O-terminated α-quartz SiO2(0001), in which the moving element changes", "Diffusion of Te along interfaces of Rh (fcc), in which the liner or cap changes"], "method": "Plane-wave PAW r²SCAN, at a cutoff of 540 eV, with no spin–orbit coupling, zero-point energy, tunnelling or entropy. The periodic cell has 160 sites and one defect, 9.7 Å from its images. Its size is fixed, as are the atoms at its second interface, 14.8 Å away through the Rh and 11.1 Å on the other side. The perfect crystal's cell has 108 sites, and meshes that are about as dense. A learned potential proposed the defect's forms and the hops between them, some of several atoms at once, from 4.5 Å into the Rh, where heights are negative, to 1.0 Å beyond the interface. The guest wasn't tried on the sites of the SiO2 or inside that, where it may lie lower. An optimiser of ours then relaxed on r²SCAN's forces the forms that might be lowest, and the forms and saddles of the lowest routes, aiming at 0.03 eV/Å, on 6 k-points and with a Gaussian smearing of 0.25 eV. Those runs had no spin. It passed by those of the host's hops that the potential, corrected by the case's DFT results, put about 0.3 eV or more under their route's top. For some lesser hop it found only a path that stays under the route's top, and no saddle. Hops in which atoms pass from site to site in a ring round the cell were left out. Each relaxed hop was traced from end to end, in steps that move no atom by more than about 1 Å, so a short one may have no points but its ends and its top. No frequencies were calculated. Each energy is a single point on 28 k-points, with a search for lower electronic states, extrapolated from a smearing of 0.15 eV. There the program solves a few k-points and interpolates to the rest, and the search's trials take a coarser mesh. The other methods are such single points on r²SCAN's deciding structures, on 28 k-points, scaled to their own volume of Rh: PBEsol (510 eV, lengths × 0.9943) and RPBE (510 eV, lengths × 1.0142). Lengths, charges and moments are r²SCAN's. A route is a chain of hops that carries Te on without end, at least partly along the named direction, and its migration barrier is its highest point over that defect's lowest form. A guest and its vacancy or extra atom travel together, within about half the cell's width, so routes on which they part are left out. Each activation energy counts from the lowest state in its own cell, so where the interface binds the mover it can have a higher one than the crystal and still carry more. An activation energy adds the cost of forming that defect from the lowest state of Te in the same cell, with the host's atoms taken from or given to the perfect crystal.", "known_errors": "In random cases without a gap, a second search, twice as hard and on another potential, changed the easiest direction's value by 0.03 eV on average (2% of the mean value), and by over 0.1 eV in 4 of 32, and the other direction's by 0.02 eV on average (1% of the mean value), and by over 0.1 eV in 3 of 32. In tests, mostly of metals' grain boundaries, a new search in a cell of about twice the area changed the easiest direction's value by 0.15 eV on average (8% of the mean value), and by over 0.1 eV in 7 of 12, and the other direction's by 0.13 eV on average (6% of the mean value), and by over 0.1 eV in 3 of 11. One ordered boundary or interface at 0 K isn't a real one, which is more disordered and has many routes.", "lab_check": "This sort missed its lab check, of activation energies along wires' interfaces. Differences between liners or caps were off by 0.39 eV, or 128% of their measured size. Real liners and caps are often amorphous, and ours are crystals.", "clean_interface": {"method": "r²SCAN", "surface_cells_of_wire_and_partner": [13, 4], "angle_between_their_shortest_lattice_vectors_deg": 13.9, "wire_strain_percent": 0, "partner_principal_strains_percent": [-1.5, -1.5], "wire_thickness_A": 14.8, "partner_thickness_A": 11.1, "wire_atoms_in_a_full_layer": 13, "wire_atoms_added_at_the_interface": 1, "wires_outer_layers": [{"atoms": 1, "spacing_from_the_partners_first_layer_A": -0.61}, {"atoms": 13, "spacing_from_the_partners_first_layer_A": 1.71}], "pairs_across_the_interface": {"Rh-O": {"shortest_A": 1.97, "within_2.5_A": {"pairs_per_nm2": 20.9, "mean_A": 2.13}}, "Rh-Si": {"shortest_A": 2.73, "within_3.04_A": {"pairs_per_nm2": 3.7, "mean_A": 2.9}}}, "work_of_parting_one_layer_within_the_wire_J_m2": 4.72, "found_by": "learned potentials' searches over translations and the number of the wire's atoms, with the lowest forms relaxed in r²SCAN. The orientation and termination were chosen, and the interface was kept sharp."}, "doubts": ["Some of these results are doubtful; see the notes after them."], "in_the_perfect_crystal": [{"defect": "Te on a site", "searched": {"PET-MAD": {"starts": 5, "forms": 1}, "r²SCAN": {"forms": 1}}, "forms": [{"form": "A", "Te": {"neighbours_A": {"Rh": [2.73, 2.73, 2.73, 2.73, 2.73, 2.73, 2.73, 2.73, 2.73, 2.73, 2.73, 2.73]}, "next_atom_beyond_those_A": 3.8, "Voronoi_volume_A3": 14.4, "from_the_nearest_Rh_site_A": 0.0, "Bader_charge_e": 0.44}, "over_the_lowest_form_eV": {"r²SCAN": 0.0}}], "lowest_form_over_the_lowest_state_of_Te_here_eV": {"r²SCAN": 0.0, "PBEsol": 0.0, "RPBE": 0.0}}, {"defect": "Te in place of Rh, with one Rh vacancy", "searched": {"PET-MAD": {"starts": 20, "forms": 4, "paths": 9}, "r²SCAN": {"forms": 1, "paths": 2, "further_tops_looked_at": 1}}, "forms": [{"form": "A", "Te": {"neighbours_A": {"Rh": [2.65, 2.65, 2.65, 2.65, 2.74, 2.74, 2.8, 2.8, 2.8, 2.8, 2.85]}, "next_atom_beyond_those_A": 3.68, "Voronoi_volume_A3": 15.7, "from_the_nearest_Rh_site_A": 0.16, "Bader_charge_e": 0.42}, "emptiest_Rh_site_before_it_was_emptied": {"neighbours_A": {"Rh": [2.69, 2.69, 2.69, 2.69, 2.69, 2.69, 2.69, 2.69, 2.69, 2.69, 2.69, 2.69]}, "next_atom_beyond_those_A": 3.8, "Voronoi_volume_A3": 13.7}, "nearest_atom_to_that_site_now_A": 2.53, "Te_to_that_A": 2.53, "over_the_lowest_form_eV": {"r²SCAN": 0.0}}], "lowest_form_over_the_lowest_state_of_Te_here_eV": {"r²SCAN": 1.23, "PBEsol": 1.46, "RPBE": 1.16}, "main_hops": [{"hop": 1, "between_forms": ["A", "A"], "atoms_that_move_A": [["Te", 2.38]], "Te_at_the_top": {"neighbours_A": {"Rh": [2.47, 2.47, 2.47, 2.47]}, "next_atom_beyond_those_A": 2.99, "Voronoi_volume_A3": 17.7, "Bader_charge_e": 0.52}, "top_over_its_two_ends_eV": {"r²SCAN": [0.86, 0.86]}, "top_over_the_lowest_form_eV": {"r²SCAN": 0.86}}, {"hop": 2, "between_forms": ["A", "A"], "atoms_that_move_A": [["Rh", 2.7]], "Rh_at_the_top": {"neighbours_A": {"Te": [2.47], "Rh": [2.49, 2.49, 2.5, 2.93, 2.93, 2.94, 2.94]}, "next_atom_beyond_those_A": 3.52, "Voronoi_volume_A3": 17.6, "Bader_charge_e": -0.02}, "top_over_its_two_ends_eV": {"r²SCAN": [1.9, 1.9]}, "top_over_the_lowest_form_eV": {"r²SCAN": 1.9}}], "lowest_route_in_any_direction": {"hops_in_a_repeat": 4, "repeat_A": 2.69, "highest_hop": 2, "migration_barrier_eV": {"r²SCAN": 1.9, "PBEsol": 2.05, "RPBE": 1.75}}}, {"defect": "Te as an interstitial, or on a site beside an interstitial Rh atom", "not_calculated": "The learned potential put this defect's forms, and any routes that it found, over 1 eV above another's."}], "at_the_interface": [{"defect": "Te on a site", "searched": {"PET-MAD": {"starts": 42, "forms": 26}, "r²SCAN": {"forms": 2}}, "forms": [{"form": "A", "Te": {"height_A": -0.93, "neighbours_A": {"Rh": [2.66, 2.68, 2.68, 2.68, 2.73, 2.74, 2.8, 2.82, 2.82], "O": [3.08, 3.27]}, "next_atom_beyond_those_A": 3.44, "Voronoi_volume_A3": 17.0, "from_the_nearest_Rh_site_A": 0.15, "Bader_charge_e": 0.41}, "host_atoms_well_off_their_sites": 1, "over_the_lowest_form_eV": {"r²SCAN": 0.0}}], "lowest_form_over_the_lowest_state_of_Te_here_eV": {"r²SCAN": 0.08, "PBEsol": 0.03, "RPBE": 0.21}}, {"defect": "Te in place of Rh, with one Rh vacancy", "searched": {"PET-MAD": {"starts": 292, "forms": 350, "paths": 431}, "r²SCAN": {"forms": 39, "paths": 17, "further_tops_looked_at": 22}}, "forms": [{"form": "A", "Te": {"height_A": -0.94, "neighbours_A": {"Rh": [2.6, 2.62, 2.67, 2.75, 2.77, 2.8, 2.84, 2.88], "O": [3.03]}, "next_atom_beyond_those_A": 3.31, "Voronoi_volume_A3": 18.6, "from_the_nearest_Rh_site_A": 0.23, "Bader_charge_e": 0.39}, "emptiest_Rh_site_before_it_was_emptied": {"height_A": -1.03, "neighbours_A": {"O": [2.17, 2.79], "Rh": [2.56, 2.61, 2.63, 2.64, 2.65, 2.68, 2.69, 2.71, 2.79], "Si": [3.04]}, "next_atom_beyond_those_A": 3.39, "Voronoi_volume_A3": 13.6}, "nearest_atom_to_that_site_now_A": 2.38, "Te_to_that_A": 2.49, "host_atoms_well_off_their_sites": 1, "over_the_lowest_form_eV": {"r²SCAN": 0.0}}, {"form": "B", "Te": {"height_A": -0.98, "neighbours_A": {"Rh": [2.49, 2.63, 2.64, 2.66, 2.66, 2.68, 2.75, 2.75, 2.82], "O": [2.9, 3.08, 3.13]}, "next_atom_beyond_those_A": 3.69, "Voronoi_volume_A3": 15.3, "from_the_nearest_Rh_site_A": 0.12, "Bader_charge_e": 0.52}, "emptiest_Rh_site_before_it_was_emptied": {"height_A": -1.03, "neighbours_A": {"O": [2.17, 2.79], "Rh": [2.56, 2.61, 2.63, 2.64, 2.65, 2.68, 2.69, 2.71, 2.79], "Si": [3.04]}, "next_atom_beyond_those_A": 3.39, "Voronoi_volume_A3": 13.6}, "nearest_atom_to_that_site_now_A": 2.39, "Te_to_that_A": 2.7, "over_the_lowest_form_eV": {"r²SCAN": 1.07}}, {"form": "C", "Te": {"height_A": -0.89, "neighbours_A": {"O": [2.63, 2.98], "Rh": [2.64, 2.69, 2.69, 2.69, 2.73, 2.77, 2.78, 2.82], "Si": [3.13]}, "next_atom_beyond_those_A": 3.42, "Voronoi_volume_A3": 16.5, "from_the_nearest_Rh_site_A": 0.21, "Bader_charge_e": 0.5}, "emptiest_Rh_site_before_it_was_emptied": {"height_A": -0.73, "neighbours_A": {"O": [2.08, 2.11]}, "next_atom_beyond_those_A": 2.65, "Voronoi_volume_A3": 13.0}, "nearest_atom_to_that_site_now_A": 1.96, "Te_to_that_A": 2.69, "host_atoms_well_off_their_sites": 1, "over_the_lowest_form_eV": {"r²SCAN": 1.27}}, {"form": "D", "Te": {"height_A": -0.92, "neighbours_A": {"Rh": [2.52, 2.56, 2.67, 2.71, 2.71, 2.72, 2.79, 2.84, 2.96], "O": [2.92, 3.06]}, "next_atom_beyond_those_A": 3.4, "Voronoi_volume_A3": 16.6, "from_the_nearest_Rh_site_A": 0.23, "Bader_charge_e": 0.49}, "emptiest_Rh_site_before_it_was_emptied": {"height_A": -0.89, "neighbours_A": {"O": [2.26, 2.84, 3.05], "Rh": [2.64, 2.64, 2.64, 2.65, 2.68, 2.71, 2.71, 2.73, 2.74]}, "next_atom_beyond_those_A": 3.26, "Voronoi_volume_A3": 13.5}, "nearest_atom_to_that_site_now_A": 2.49, "Te_to_that_A": 2.49, "over_the_lowest_form_eV": {"r²SCAN": 1.42}}, {"form": "E", "Te": {"height_A": -0.4, "neighbours_A": {"O": [2.02, 2.21]}, "next_atom_beyond_those_A": 2.66, "Voronoi_volume_A3": 14.6, "from_the_nearest_Rh_site_A": 0.41, "Bader_charge_e": 1.15}, "emptiest_Rh_site_before_it_was_emptied": {"height_A": -0.89, "neighbours_A": {"O": [2.19, 2.89], "Rh": [2.62, 2.62, 2.63, 2.66, 2.68, 2.73, 2.73, 2.77, 2.77], "Si": [2.95]}, "next_atom_beyond_those_A": 3.57, "Voronoi_volume_A3": 13.7}, "nearest_atom_to_that_site_now_A": 2.21, "Te_to_that_A": 2.97, "host_atoms_well_off_their_sites": 2, "over_the_lowest_form_eV": {"r²SCAN": 1.43}}], "lowest_form_over_the_lowest_state_of_Te_here_eV": {"r²SCAN": 0.0, "PBEsol": 0.0, "RPBE": 0.0}, "main_hops": [{"hop": 1, "between_forms": ["E", "C"], "atoms_that_move_A": [["Te", 2.87], ["O", 1.2], ["O", 0.81]], "Te_at_the_top": {"height_A": -0.86, "neighbours_A": {"O": [2.12], "Rh": [2.44, 2.5, 2.55]}, "next_atom_beyond_those_A": 2.82, "Voronoi_volume_A3": 17.2, "Bader_charge_e": 0.86}, "top_over_its_two_ends_eV": {"r²SCAN": [1.14, 1.3]}, "top_over_the_lowest_form_eV": {"r²SCAN": 2.56}}, {"hop": 2, "between_forms": ["one that isn't listed", "one that isn't listed"], "atoms_that_move_A": [["Rh", 2.7]], "Rh_at_the_top": {"height_A": -0.99, "neighbours_A": {"O": [2.25], "Rh": [2.5, 2.57, 2.66, 2.89], "Te": [2.51]}, "next_atom_beyond_those_A": 3.02, "Voronoi_volume_A3": 17.0, "Bader_charge_e": 0.21, "moment_muB": 0.66}, "top_over_the_lowest_form_eV": {"r²SCAN": 2.58}}, {"hop": 3, "between_forms": ["B", "D"], "atoms_that_move_A": [["Rh", 2.64]], "Rh_at_the_top": {"height_A": -0.97, "neighbours_A": {"Rh": [2.41, 2.44], "Te": [2.52]}, "next_atom_beyond_those_A": 2.78, "Voronoi_volume_A3": 18.5, "Bader_charge_e": 0.15, "moment_muB": 0.46}, "top_over_its_two_ends_eV": {"r²SCAN": [1.55, 1.2]}, "top_over_the_lowest_form_eV": {"r²SCAN": 2.62}}, {"hop": 4, "between_forms": ["one that isn't listed", "one that isn't listed"], "atoms_that_move_A": [["Rh", 2.58]], "Rh_at_the_top": {"height_A": -0.89, "neighbours_A": {"Rh": [2.49, 2.5, 2.59, 2.85, 2.86], "Te": [2.49], "O": [2.72, 3.05]}, "next_atom_beyond_those_A": 3.45, "Voronoi_volume_A3": 17.4, "Bader_charge_e": 0.12, "moment_muB": 0.49}, "top_over_the_lowest_form_eV": {"r²SCAN": 2.62}}], "lowest_route_along_[-101]": {"hops_in_a_repeat": 24, "repeat_A": {"[-101]": 9.41, "[1-21]": 2.33}, "highest_hop": 4, "migration_barrier_eV": {"r²SCAN": 2.62, "PBEsol": 2.75, "RPBE": 2.43}}, "lowest_route_along_[1-21]": {"hops_in_a_repeat": 24, "repeat_A": {"[-101]": 9.41, "[1-21]": 2.33}, "highest_hop": 4, "migration_barrier_eV": {"r²SCAN": 2.62, "PBEsol": 2.75, "RPBE": 2.43}}}, {"defect": "Te as an interstitial, or on a site beside an interstitial Rh atom", "searched": {"PET-MAD": {"starts": 318, "forms": 168, "paths": 753}, "r²SCAN": {"forms": 24, "paths": 15, "further_tops_looked_at": 15}}, "forms": [{"form": "A", "Te": {"height_A": -0.97, "neighbours_A": {"Rh": [2.62, 2.66, 2.7, 2.72, 2.73, 2.73, 2.73, 2.81, 2.85], "O": [2.97, 3.17, 3.18]}, "next_atom_beyond_those_A": 3.53, "Voronoi_volume_A3": 16.3, "from_the_nearest_Rh_site_A": 0.18, "Bader_charge_e": 0.46}, "Rh_atom_farthest_off_a_site": {"height_A": 1.03, "neighbours_A": {"O": [1.98, 2.0]}, "next_atom_beyond_those_A": 2.22, "Voronoi_volume_A3": 13.0, "from_the_nearest_Rh_site_A": 2.25}, "Te_to_that_A": 5.45, "host_atoms_well_off_their_sites": 2, "over_the_lowest_form_eV": {"r²SCAN": 0.0}}, {"form": "B", "Te": {"height_A": -1.01, "neighbours_A": {"Rh": [2.63, 2.66, 2.66, 2.72, 2.73, 2.74, 2.77, 2.81, 2.86], "O": [2.81]}, "next_atom_beyond_those_A": 3.39, "Voronoi_volume_A3": 16.7, "from_the_nearest_Rh_site_A": 0.12, "Bader_charge_e": 0.44}, "Rh_atom_farthest_off_a_site": {"height_A": 1.06, "neighbours_A": {"O": [1.95, 1.98]}, "next_atom_beyond_those_A": 2.5, "Voronoi_volume_A3": 13.1, "from_the_nearest_Rh_site_A": 2.44}, "Te_to_that_A": 3.74, "host_atoms_well_off_their_sites": 3, "over_the_lowest_form_eV": {"r²SCAN": 0.48}}, {"form": "C", "Te": {"height_A": -0.97, "neighbours_A": {"Rh": [2.54, 2.61, 2.66, 2.68, 2.71, 2.75, 2.76, 2.82, 2.82, 2.84], "O": [3.06, 3.19]}, "next_atom_beyond_those_A": 3.34, "Voronoi_volume_A3": 15.3, "from_the_nearest_Rh_site_A": 0.33, "Bader_charge_e": 0.45}, "Rh_atom_farthest_off_a_site": {"height_A": 1.08, "neighbours_A": {"O": [1.95, 2.0]}, "next_atom_beyond_those_A": 2.49, "Voronoi_volume_A3": 13.0, "from_the_nearest_Rh_site_A": 2.42}, "Te_to_that_A": 2.54, "host_atoms_well_off_their_sites": 2, "over_the_lowest_form_eV": {"r²SCAN": 0.52}}, {"form": "D", "Te": {"height_A": -1.06, "neighbours_A": {"Rh": [2.42, 2.54, 2.58, 2.61, 2.66, 2.69, 2.78, 2.83, 2.84], "O": [3.01]}, "next_atom_beyond_those_A": 3.11, "Voronoi_volume_A3": 14.8, "from_the_nearest_Rh_site_A": 0.47, "Bader_charge_e": 0.54}, "Rh_atom_farthest_off_a_site": {"height_A": 0.74, "neighbours_A": {"O": [2.0, 2.05, 2.3], "Rh": [2.39], "Te": [2.42]}, "next_atom_beyond_those_A": 2.81, "Voronoi_volume_A3": 12.3, "from_the_nearest_Rh_site_A": 1.95}, "Te_to_that_A": 2.42, "host_atoms_well_off_their_sites": 3, "over_the_lowest_form_eV": {"r²SCAN": 0.85}}], "main_hops": [{"hop": 1, "between_forms": ["one that isn't listed", "one that isn't listed"], "atoms_that_move_A": [["Rh", 3.14]], "Rh_at_the_top": {"height_A": 1.11, "neighbours_A": {"O": [1.97, 2.0]}, "next_atom_beyond_those_A": 2.28, "Voronoi_volume_A3": 14.4, "Bader_charge_e": 0.65, "moment_muB": 0.65}, "top_over_the_lowest_form_eV": {"r²SCAN": 2.05}}, {"hop": 2, "between_forms": ["C", "D"], "atoms_that_move_A": [["Te", 2.38], ["Rh", 2.36], ["Rh", 2.1]], "Te_at_the_top": {"height_A": -1.01, "neighbours_A": {"Rh": [2.42, 2.44, 2.49, 2.59, 2.61, 2.73]}, "next_atom_beyond_those_A": 3.0, "Voronoi_volume_A3": 15.9, "Bader_charge_e": 0.59}, "top_over_its_two_ends_eV": {"r²SCAN": [1.58, 1.25]}, "top_over_the_lowest_form_eV": {"r²SCAN": 2.1}}, {"hop": 3, "between_forms": ["one that isn't listed", "one that isn't listed"], "atoms_that_move_A": [["Te", 1.96], ["Rh", 1.92], ["Rh", 1.83], ["O", 1.2], ["O", 1.19], ["Si", 0.99], ["O", 0.88], ["O", 0.86], ["O", 0.84], ["O", 0.83]], "Te_at_the_top": {"height_A": -1.1, "neighbours_A": {"Rh": [2.41, 2.45, 2.46, 2.48, 2.62, 2.65, 2.99], "O": [2.9]}, "next_atom_beyond_those_A": 3.16, "Voronoi_volume_A3": 14.9, "Bader_charge_e": 0.61}, "top_over_the_lowest_form_eV": {"r²SCAN": 2.1}}, {"hop": 4, "between_forms": ["A", "B"], "atoms_that_move_A": [["Rh", 2.7], ["Rh", 2.59], ["Rh", 2.33], ["O", 1.1], ["O", 1.04], ["O", 0.93]], "Rh_at_the_top": {"height_A": -1.19, "neighbours_A": {"Rh": [2.35, 2.37, 2.4, 2.44, 2.58, 2.69, 2.9], "O": [2.9]}, "next_atom_beyond_those_A": 3.19, "Voronoi_volume_A3": 14.2, "Bader_charge_e": 0.06}, "top_over_its_two_ends_eV": {"r²SCAN": [2.13, 1.65]}, "top_over_the_lowest_form_eV": {"r²SCAN": 2.13}}], "lowest_route_along_[-101]": {"hops_in_a_repeat": 17, "repeat_A": {"[-101]": 2.69, "[1-21]": 9.31}, "highest_hop": 4, "migration_barrier_eV": {"r²SCAN": 2.13, "PBEsol": 2.35, "RPBE": 2.09}}, "lowest_route_along_[1-21]": {"hops_in_a_repeat": 17, "repeat_A": {"[-101]": 2.69, "[1-21]": 9.31}, "highest_hop": 4, "migration_barrier_eV": {"r²SCAN": 2.13, "PBEsol": 2.35, "RPBE": 2.09}}}], "result": {"in the perfect crystal": {"carried_in_r²SCAN_by": "Te in place of Rh, with one Rh vacancy", "activation_energy_eV": {"r²SCAN": 3.14, "PBEsol": 3.51, "RPBE": 2.91}}, "along [-101]": {"carried_in_r²SCAN_by": "Te in place of Rh, with one Rh vacancy", "activation_energy_eV": {"r²SCAN": 2.62, "PBEsol": 2.75, "RPBE": 2.43}}, "along [1-21]": {"carried_in_r²SCAN_by": "Te in place of Rh, with one Rh vacancy", "activation_energy_eV": {"r²SCAN": 2.62, "PBEsol": 2.75, "RPBE": 2.43}}, "segregation_energy_eV_negative_if_bound": {"r²SCAN": -1.59, "PBEsol": -1.56, "RPBE": -1.64}, "easiest_top_over_the_lowest_state_in_the_perfect_crystal_eV": {"r²SCAN": 1.03, "PBEsol": 1.19, "RPBE": 0.79}, "easiest_direction_less_the_perfect_crystal_eV": {"r²SCAN": -0.52, "PBEsol": -0.76, "RPBE": -0.48}, "agreement": "The methods agree on the sign. In r²SCAN, PBEsol and RPBE the activation energy is lower along the interface. They span 0.28 eV, or 37% of the largest.", "with_the_segregation_energy_counted": {"about": "That difference plus the segregation energy is the change in the activation energy of the flux of Te, while it's dilute and in equilibrium with the perfect crystal. A strongly bound one soon fills its sites, and then gains less.", "easiest_direction_less_the_perfect_crystal_eV": {"r²SCAN": -2.11, "PBEsol": -2.32, "RPBE": -2.12}, "agreement": "The methods agree on the sign. In r²SCAN, PBEsol and RPBE that flux has a lower activation energy along the interface. They span 0.21 eV, or 9% of the largest."}, "log10_rates": {"about": "The common logarithm of (kT/h) exp(−E/kT), per second, with that activation energy as E. The prefactor is assumed, and entropies and correlation are left out, so it may be off by a few powers of ten.", "at_100_C": {"easiest direction": {"r²SCAN": -22.5, "PBEsol": -24.3, "RPBE": -19.9, "spread": 4.4}, "perfect crystal": {"r²SCAN": -29.5, "PBEsol": -34.5, "RPBE": -26.4, "spread": 8.1}}, "at_400_C": {"easiest direction": {"r²SCAN": -6.5, "PBEsol": -7.4, "RPBE": -5.0, "spread": 2.4}, "perfect crystal": {"r²SCAN": -10.4, "PBEsol": -13.1, "RPBE": -8.6, "spread": 4.5}}}}, "structures": {"of": "Te in place of Rh, with one Rh vacancy, at the interface, relaxed in r²SCAN", "cell_A": [[9.4058, 2.3273, 0.0], [-6.7184, 6.982, 0.0], [1.2485, 0.1723, 25.9086]], "interface_at_z_A": 12.95, "symbols": "Si Si Si Si O O O O O O O O Rh Rh Rh Rh Rh Rh Rh Rh Rh Rh Rh Rh Rh O O O O O O O O Si Si Si Si O O O O O O O O Si Si Si Si O O O O O O O O Si Si Si Si O O O O O O O O Si Si Si Si O O O O O O O O Rh Rh Rh Rh Rh Rh Rh Rh Rh Rh Rh Rh Rh Rh Rh Rh Rh Rh Rh Rh Rh Rh Rh Rh Rh Rh Rh Rh Rh Rh Rh Rh Rh Rh Rh Rh Rh Rh Rh Rh Rh Rh Rh Rh Rh Rh Rh Rh Rh Rh Rh Rh Rh Rh Rh Rh Rh Rh Rh Rh Rh Rh Rh Rh Rh Rh Rh Rh Rh Rh Rh Rh Rh Rh Rh Rh Rh Te", "lowest_form_A": [[6.76, 2.8, 22.11], [3.54, 5.82, 22.06], [2.09, 1.31, 22.21], [-1.37, 5.14, 22.06], [6.55, 1.61, 23.21], [3.37, 4.38, 22.75], [-4.51, 6.91, 23.08], [-1.42, 3.8, 22.94], [-1.53, 6.42, 23.09], [1.36, 2.38, 23.24], [3.61, 6.9, 23.31], [6.4, 4.16, 22.87], [-2.98, 6.44, 24.56], [2.43, 1.87, 24.94], [1.06, 4.14, 24.84], [-0.33, 6.39, 24.82], [5.12, 1.81, 24.82], [3.71, 4.15, 24.73], [2.33, 6.46, 24.86], [1.05, 8.77, 24.84], [6.4, 4.16, 24.82], [5.03, 6.44, 24.83], [3.72, 8.83, 24.82], [-0.25, 1.8, 24.83], [-1.66, 4.07, 24.86], [5.33, 1.39, 13.76], [1.2, 4.07, 13.81], [9.36, 1.74, 14.04], [5.47, 5.97, 13.63], [0.46, 6.57, 14.14], [4.0, 3.57, 13.56], [-3.64, 6.2, 14.23], [7.9, 4.02, 14.0], [1.22, 5.32, 14.85], [4.48, 2.48, 14.66], [-3.58, 4.66, 14.82], [8.85, 3.03, 14.86], [5.48, 3.17, 15.72], [2.69, 5.79, 15.3], [0.71, 1.56, 15.43], [-1.97, 4.68, 15.31], [0.44, 4.87, 16.21], [3.31, 1.73, 15.48], [5.04, 6.54, 16.14], [8.03, 2.51, 16.16], [6.56, 2.58, 16.78], [3.56, 6.1, 16.62], [1.98, 1.5, 16.4], [-1.06, 4.6, 16.71], [-0.62, 8.07, 17.19], [3.56, 4.77, 17.53], [-4.76, 7.08, 17.22], [-1.26, 3.14, 17.32], [-1.49, 5.73, 17.78], [1.96, 2.67, 17.52], [3.03, 7.33, 17.52], [6.58, 3.51, 18.1], [-0.98, 7.13, 18.45], [2.64, 3.8, 18.43], [3.78, 8.54, 18.29], [7.3, 4.86, 18.57], [-2.15, 7.79, 19.33], [1.44, 4.61, 19.16], [9.31, 2.39, 19.01], [6.18, 5.93, 18.98], [0.33, 6.92, 19.39], [3.58, 3.21, 19.58], [4.76, 8.02, 19.46], [-1.1, 2.29, 19.82], [1.06, 5.75, 20.23], [4.37, 2.05, 20.36], [5.68, 6.9, 20.16], [9.11, 3.31, 20.32], [5.81, 2.59, 20.82], [2.36, 6.27, 21.03], [1.17, 1.3, 20.88], [-2.49, 5.28, 20.91], [0.06, 5.18, 21.34], [3.57, 1.62, 21.69], [4.89, 6.0, 21.22], [8.28, 2.65, 21.54], [-2.91, 5.53, 1.05], [2.51, 0.88, 1.05], [1.16, 3.21, 1.11], [-0.21, 5.52, 1.03], [-1.54, 7.84, 1.12], [3.83, 3.2, 1.04], [2.49, 5.52, 1.12], [1.16, 7.87, 1.05], [6.53, 3.22, 1.04], [5.15, 5.53, 1.05], [3.85, 7.86, 1.06], [-0.19, 0.86, 1.11], [-1.55, 3.2, 1.11], [-1.54, 4.73, 3.28], [-2.86, 7.07, 3.29], [2.5, 2.41, 3.26], [1.15, 4.75, 3.28], [-0.19, 7.06, 3.26], [5.19, 2.41, 3.28], [3.84, 4.74, 3.26], [2.5, 7.06, 3.29], [7.87, 2.41, 3.25], [6.54, 4.74, 3.27], [-4.22, 4.75, 3.24], [-5.56, 7.06, 3.26], [-0.19, 2.41, 3.28], [-0.17, 3.97, 5.47], [-1.52, 6.3, 5.46], [3.85, 1.64, 5.48], [2.51, 3.97, 5.46], [1.17, 6.3, 5.47], [6.54, 1.64, 5.47], [5.2, 3.97, 5.45], [3.85, 6.3, 5.47], [2.51, 8.62, 5.47], [7.88, 3.96, 5.47], [-2.87, 3.98, 5.47], [-4.21, 6.3, 5.47], [1.17, 1.64, 5.47], [1.16, 3.21, 7.67], [-0.16, 5.54, 7.64], [-1.52, 7.86, 7.68], [3.87, 3.2, 7.65], [2.51, 5.52, 7.7], [1.18, 7.86, 7.67], [6.56, 3.2, 7.67], [5.21, 5.53, 7.64], [3.86, 7.84, 7.66], [-0.16, 0.87, 7.66], [-1.51, 3.2, 7.64], [-2.86, 5.52, 7.66], [2.51, 0.88, 7.68], [2.56, 2.44, 9.86], [1.2, 4.76, 9.9], [-0.18, 7.08, 9.82], [5.19, 2.42, 9.86], [3.85, 4.75, 9.86], [2.53, 7.06, 9.94], [7.88, 2.39, 9.92], [6.55, 4.72, 9.85], [5.22, 7.08, 9.82], [-5.53, 7.03, 9.86], [-0.19, 2.4, 9.84], [-1.48, 4.7, 9.85], [-2.86, 7.1, 9.86], [2.54, 4.1, 12.18], [1.11, 6.41, 12.08], [6.42, 1.65, 12.0], [5.23, 3.96, 11.93], [3.92, 6.37, 12.04], [2.48, 8.61, 12.08], [7.87, 3.97, 12.04], [-2.8, 3.96, 11.94], [-4.14, 6.3, 12.11], [-0.15, 4.04, 12.05], [-1.53, 6.25, 11.89], [-1.57, 6.5, 14.32], [1.35, 1.63, 12.01]], "top_of_the_easiest_route_A": [[6.76, 2.8, 22.11], [3.54, 5.82, 22.06], [2.09, 1.31, 22.21], [-1.37, 5.14, 22.06], [6.55, 1.61, 23.21], [3.37, 4.38, 22.75], [-4.51, 6.91, 23.08], [-1.42, 3.8, 22.94], [-1.53, 6.42, 23.09], [1.36, 2.38, 23.24], [3.61, 6.9, 23.31], [6.4, 4.16, 22.87], [-2.98, 6.44, 24.56], [2.43, 1.87, 24.94], [1.06, 4.14, 24.84], [-0.33, 6.39, 24.82], [5.12, 1.81, 24.82], [3.71, 4.15, 24.73], [2.33, 6.46, 24.86], [1.05, 8.77, 24.84], [6.4, 4.16, 24.82], [5.03, 6.44, 24.83], [3.72, 8.83, 24.82], [-0.25, 1.8, 24.83], [-1.66, 4.07, 24.86], [5.07, 1.29, 13.6], [1.1, 4.24, 13.76], [9.54, 1.91, 14.03], [5.5, 5.92, 13.62], [0.35, 6.7, 14.53], [3.91, 3.58, 13.7], [-3.63, 6.14, 14.16], [8.06, 4.17, 13.96], [1.16, 5.35, 14.95], [4.46, 2.43, 14.69], [-3.57, 4.63, 14.81], [8.98, 3.18, 14.85], [5.64, 3.03, 15.59], [2.65, 5.83, 15.32], [0.82, 1.7, 15.46], [-1.96, 4.65, 15.33], [0.47, 4.74, 16.29], [3.41, 1.67, 15.65], [5.03, 6.52, 16.12], [8.16, 2.59, 16.14], [6.68, 2.54, 16.74], [3.55, 6.07, 16.63], [2.03, 1.49, 16.49], [-1.06, 4.58, 16.74], [-0.46, 8.03, 17.19], [3.57, 4.7, 17.48], [-4.81, 7.03, 17.21], [-1.3, 3.13, 17.35], [-1.48, 5.75, 17.78], [2.0, 2.59, 17.67], [3.04, 7.25, 17.6], [6.56, 3.49, 18.04], [-0.95, 7.14, 18.44], [2.65, 3.81, 18.47], [3.76, 8.51, 18.32], [7.26, 4.84, 18.58], [-2.15, 7.87, 19.25], [1.45, 4.64, 19.15], [9.29, 2.36, 19.03], [6.14, 5.89, 18.99], [0.29, 6.93, 19.45], [3.61, 3.3, 19.65], [4.78, 8.03, 19.48], [-1.15, 2.26, 19.83], [1.06, 5.76, 20.25], [4.38, 2.08, 20.34], [5.68, 6.9, 20.16], [9.1, 3.3, 20.34], [5.83, 2.58, 20.82], [2.37, 6.28, 21.03], [1.16, 1.31, 20.88], [-2.46, 5.27, 20.88], [0.08, 5.16, 21.37], [3.57, 1.6, 21.66], [4.9, 6.02, 21.25], [8.28, 2.64, 21.56], [-2.92, 5.53, 1.05], [2.51, 0.88, 1.05], [1.16, 3.22, 1.11], [-0.22, 5.52, 1.03], [-1.54, 7.85, 1.12], [3.83, 3.21, 1.04], [2.48, 5.53, 1.11], [1.16, 7.87, 1.05], [6.52, 3.22, 1.04], [5.14, 5.54, 1.05], [3.84, 7.86, 1.06], [-0.19, 0.86, 1.1], [-1.56, 3.21, 1.1], [-1.56, 4.74, 3.27], [-2.88, 7.07, 3.29], [2.49, 2.42, 3.26], [1.14, 4.76, 3.27], [-0.2, 7.07, 3.25], [5.18, 2.42, 3.27], [3.83, 4.75, 3.26], [2.48, 7.07, 3.29], [7.86, 2.41, 3.24], [6.52, 4.74, 3.26], [-4.24, 4.76, 3.24], [-5.58, 7.08, 3.26], [-0.2, 2.42, 3.27], [-0.2, 3.98, 5.45], [-1.54, 6.3, 5.46], [3.84, 1.66, 5.47], [2.49, 3.98, 5.46], [1.15, 6.32, 5.47], [6.52, 1.66, 5.46], [5.18, 3.98, 5.45], [3.82, 6.3, 5.47], [2.48, 8.64, 5.48], [7.87, 3.98, 5.46], [-2.9, 3.97, 5.44], [-4.23, 6.31, 5.46], [1.16, 1.66, 5.47], [1.13, 3.23, 7.66], [-0.19, 5.55, 7.64], [-1.54, 7.87, 7.66], [3.82, 3.22, 7.66], [2.48, 5.54, 7.7], [1.15, 7.86, 7.68], [6.53, 3.2, 7.66], [5.17, 5.54, 7.64], [3.84, 7.89, 7.66], [-0.2, 0.89, 7.65], [-1.53, 3.21, 7.65], [-2.88, 5.55, 7.63], [2.48, 0.89, 7.65], [2.49, 2.45, 9.86], [1.11, 4.72, 9.98], [-0.24, 7.04, 9.87], [5.18, 2.44, 9.8], [3.8, 4.76, 9.86], [2.53, 7.1, 9.87], [7.87, 2.42, 9.9], [6.5, 4.72, 9.84], [5.17, 7.11, 9.8], [-5.54, 7.11, 9.88], [-0.22, 2.44, 9.85], [-1.59, 4.74, 9.78], [-2.87, 7.07, 9.84], [3.84, 1.62, 11.88], [2.44, 4.0, 12.21], [6.52, 1.74, 12.0], [5.18, 3.99, 11.97], [3.95, 6.35, 12.06], [2.62, 8.81, 12.08], [7.88, 4.05, 12.01], [-2.88, 3.97, 11.88], [-4.13, 6.35, 12.06], [1.17, 1.77, 11.95], [-0.76, 5.29, 12.06], [-1.6, 6.41, 14.24], [1.37, 6.58, 12.12]]}, "notes_on_the_results": {"doubts": ["For Te as an interstitial, or on a site beside an interstitial Rh atom, at the interface: the host can rebuild around it into a structure that is 0.35 eV lower in r²SCAN, at the relaxations' settings. That was set aside, so its forms here are only metastable, and a route through rebuilt ones might have a lower top.", "For Te as an interstitial, or on a site beside an interstitial Rh atom, at the interface: its highest hop along [-101] moves 6 atoms at once, by 10.7 Å in all, in a cell only 9.7 Å wide, so its barrier may depend on that width.", "For Te as an interstitial, or on a site beside an interstitial Rh atom, at the interface: its highest hop along [1-21] moves 6 atoms at once, by 10.7 Å in all, in a cell only 9.7 Å wide, so its barrier may depend on that width."]}, "run_times": ["search for forms and paths on the learned potential PET-MAD, 28 runs (107 to 161 atoms): 2 to 4,912 s each on 8 vCPUs (AMD EPYC, AMD EPYC 9755, Intel Xeon).", "search for forms and paths on the learned potential PET-MAD, 3 runs (159 to 161 atoms): 63 to 10,070 s each on 16 vCPUs (AMD EPYC, AMD EPYC 9755, Intel Xeon).", "force constants on the learned potential PET-MAD, from which DFT's optimiser starts, 28 runs (159 to 161 atoms): 45 to 381 s each on 8 vCPUs (AMD EPYC, AMD EPYC 9755, Intel Xeon).", "r²SCAN relaxations of forms, paths and saddles in the DFT code, 37 runs (159 to 161 atoms): 15 to 371 s each on one H100.", "r²SCAN single point, with a search for lower electronic states, in the DFT code, 23 runs (107 to 161 atoms): 41 to 111 s each on one H100.", "PBEsol stresses of the perfect crystal, for its lattice, in the DFT code (1 atoms): 6 s on 16 vCPUs (AMD EPYC).", "PBEsol single point, with a search for lower electronic states, in the DFT code, 12 runs (107 to 161 atoms): 22 to 35 s each on one H100.", "RPBE stresses of the perfect crystal, for its lattice, in the DFT code (1 atoms): 5 s on 16 vCPUs (AMD EPYC).", "RPBE single point, with a search for lower electronic states, in the DFT code, 11 runs (107 to 161 atoms): 24 to 37 s each on one H100.", "RPBE single point, with a search for lower electronic states, in the DFT code (160 atoms): 27 s on one H200.", "r²SCAN relaxations of forms, paths and saddles in the DFT code, 4 runs (107 to 108 atoms): 447 to 2,053 s each on 8 vCPUs (AMD EPYC 9755).", "r²SCAN single point, with a search for lower electronic states, in the DFT code (108 atoms): 37 s on one H200."]}